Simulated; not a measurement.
{"formula": "MnV4Se8", "space_group": "F-43m", "property": "Bader charges", "method": {"name": "r²SCAN, with Bader's analysis of the density", "program": "our DFT code", "known_error": "In our tests on over 100 crystals, our DFT code's and VASP's mean charges of an element differed by 0.01 e in the median, and by about 0.3 e at most, in perchlorates, where our DFT code's match a calculation with all the electrons."}, "notes": ["Sites are numbered by element in the order of the structure's list, and are given only where an element's atoms differ by 0.05 e or more.", "A Bader charge is not an oxidation state: in a salt it's usually smaller, and in an alloy it also counts how the atoms share the space.", "Our own script averages the atoms' charges, and gives any maximum of the density on a bond between two like atoms of a non-metal or metalloid to those atoms.", "The remaining notes are on the crystal's structure and ground state.", "r²SCAN can choose the wrong magnetic order, or give one to a crystal that really has none."], "caution": "The crystal's structure or ground state is in some doubt; see the notes after the results.", "structure": {"cell": {"a": 10.332}, "sites": [["Mn", "4a", 0, 0, 0], ["V", "16e", 0.3902, 0.3902, 0.3902], ["Se", "16e", 0.137, 0.137, 0.137], ["Se", "16e", 0.6271, 0.6271, 0.6271]], "relaxed_in": "r²SCAN", "starting_structure": "a calculated one from the Alexandria database"}, "values": {"mean_charges_e": {"Mn": 1.12, "V": 1.4, "Se": -0.84}, "charges_of_unlike_sites_e": {"Se1": -0.89, "Se2": -0.79}, "mean_basin_volumes_Å3": {"Mn": 14.5, "V": 10.3, "Se": 27.5}}, "ground_state": {"method": "r²SCAN", "program": "our DFT code", "energy_above_hull_meV_per_atom": 0, "magnetic_order": "ferromagnetic"}, "notes_on_the_results": {"notes": ["The remaining notes are on the crystal's structure and ground state.", "Without a U, the gap in r²SCAN of a compound with moments on an open d shell can be several times too narrow."]}, "run_times": {"this_property": ["Our DFT code, r²SCAN single point with Bader charges (13 atoms, 5×5×5 k-mesh, spin-polarised): 51 s on 4 vCPUs (AMD EPYC)."]}}